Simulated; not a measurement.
{"formula": "SnSb2Te4", "space_group": "R-3m", "property": "point defect", "of": {"defect": "Sb vacancy"}, "method": {"name": "r²SCAN+rVV10 supercell at one k-point, searched from several starting structures in PBEsol, corrected for its size, and set against HSE06's band edges", "program": "VASP 6.6.1, with our DFT code for the band edges and the permittivity, and pydefect 0.10.1 for the correction"}, "notes": ["At a charge of −1 or above, the vacancy's holes can bond the anions around it in many ways. So further starting structures brought those anions together, or moved one towards the empty site. The most promising new structures, if any, were also relaxed in r²SCAN+rVV10, and count where it finds them clearly lower. A still lower one isn't ruled out.", "The remaining notes are on the crystal's structure and ground state.", "Without spin–orbit coupling, a narrow gap in r²SCAN+rVV10 of a compound of Sb, Te, Hg or Tl can be too wide as well as too narrow.", "With spin–orbit coupling a gap in r²SCAN+rVV10 is usually too narrow, so it needn't be nearer the real one than the gap without."], "caution": "Some of these results are doubtful; see the notes after them.", "structure": {"cell": {"a": 4.337, "c": 41.917}, "sites": [["Sn", "3a", 0, 0, 0], ["Sb", "6c", 0, 0, 0.4254], ["Te", "6c", 0, 0, 0.1317], ["Te", "6c", 0, 0, 0.2884]], "relaxed_in": "r²SCAN+rVV10", "starting_structure": "a calculated one from the Materials Project"}, "values": {"host_band_gap_eV": 0.46, "stable_charges": [0, -1, -2, -3], "transition_levels": [{"charges": "0/-1", "above_valence_band_eV": 0.0, "below_conduction_band_eV": 0.46, "kind": "shallow acceptor"}, {"charges": "-1/-2", "above_valence_band_eV": 0.0, "below_conduction_band_eV": 0.45, "kind": "shallow acceptor"}, {"charges": "-2/-3", "above_valence_band_eV": 0.01, "below_conduction_band_eV": 0.45, "kind": "shallow acceptor"}], "formation_energy_with_fermi_level_at_valence_band_top_eV": {"0": 0.25, "-1": 0.25, "-2": 0.26, "-3": 0.27}, "formation_energy_with_fermi_level_in_mid_gap_eV": -0.42, "growth_for_these_energies": {"favours_the_defect": "most", "chemical_potentials_from_elements_at_0_K_eV": {"Sb": -0.23}, "in_equilibrium_with": ["solid SnTe from the Materials Project", "solid SnSb₆Te₁₀ (structure by analogy)", "solid Sn₄Te₅ (structure by analogy)"]}, "opposite_growth": {"chemical_potentials_from_elements_at_0_K_eV": {"Sb": 0.0}, "in_equilibrium_with": ["elemental Sb"], "adds_to_formation_energy_eV": 0.23}}, "ground_state": {"method": "r²SCAN+rVV10", "program": "our DFT code", "energy_above_hull_meV_per_atom": 1, "magnetic_order": "none"}, "notes_on_the_results": {"notes": ["Charges from +3 to −3 were calculated, in a supercell of 49 atoms whose images lie 11.5 Å apart. There, at one mean-value k-point, away from Γ, VASP relaxed 42 defect structures with PBEsol, and then, with r²SCAN+rVV10, the best at each charge that the defect held. A relaxation stops, often at its first step in the second functional, once it is predicted to gain under 4 meV more in the first or 8 meV in the second, and that gain is counted. One that runs out of steps may have up to 50 meV left. The size correction (after Kumagai and Oba) uses a static permittivity of 43 to over 200 by axis, from our DFT code's perturbation theory with r²SCAN. That functional gives this crystal a direct gap of only 0.37 eV, so the permittivity is a rough one, from a coarse k-mesh that avoids the points of high symmetry.", "Aligned by the mean electrostatic potential, HSE06's valence-band top lies 0.09 eV below r²SCAN+rVV10's, and its conduction-band bottom 0.02 eV above r²SCAN+rVV10's, whose gap is 0.35 eV with the supercell's settings. Spin–orbit coupling is left out, and may narrow that gap by up to a few tenths of an eV. Unless it is said below, a deep level stays put while those edges move, so its depth changes by that edge's shift.", "The level (0/−1) is shallow: no deeper state of its hole was found by a search that began in PBEsol, and a hydrogen-like model with a calculated band mass of 0.14 free-electron masses binds it by under 0.01 eV. The level (−1/−2) is shallow: no deeper state of its hole was found by a search that began in PBEsol, and a hydrogen-like model with a calculated band mass of 0.14 free-electron masses binds it by under 0.01 eV. The level (−2/−3) is shallow: no deeper state of its hole was found by a search that began in PBEsol, and a hydrogen-like model with a calculated band mass of 0.14 free-electron masses binds it by under 0.01 eV.", "At a charge of −3, its 6 nearest Te (at first 3.00 to 3.19 Å away) move about 0.05 Å inwards.", "With the Fermi level at the valence-band top, the formation energy is 2.08 eV at a charge of +3, 1.81 eV at +2 and 1.51 eV at +1. By these runs those charges are never stable, and in a larger cell the defect may not keep them.", "With the Fermi level less than 0.37 eV below the conduction-band bottom its energy is below zero, so it would form until it had pushed the Fermi level back."], "on_the_method": {"known_error": "This sort of defect wasn't checked systematically, but donors' levels deeper than 0.1 eV were 0.4 eV from measured ones on average, and anion vacancies' 0.6 eV; formation energies were 0.5 eV off for Schottky and Frenkel pairs, nearly all in halides, and a like calculation of neutral oxygen vacancies was 0.8 eV off."}}, "run_times": {"this_property": ["Our DFT code, r²SCAN single point, 2 runs (7 atoms): 8 s (49 k-points) and 12 s (196 k-points) on 4 vCPUs (Intel Xeon).", "Our DFT code, r²SCAN single point with band energies, 2 runs (7 atoms, 98 k-points): 5 s (bands at 54 k-points) and 11 s (bands at 90 k-points) on 16 vCPUs.", "Our DFT code, r²SCAN single point with band energies, 2 runs (7 atoms): 4 s (100 k-points, bands at 4 k-points) and 6 s (98 k-points, bands at 29 k-points) on 4 vCPUs (Intel Xeon 6975P-C).", "Our DFT code, HSE06 single point with band energies (7 atoms, 100 k-points, bands at 7 k-points): 2.6 min on 16 vCPUs (Intel Xeon).", "Our DFT code, r²SCAN DFPT permittivity and Born charges with their ground state (7 atoms, 49 k-points): 18 min on 4 vCPUs (AMD EPYC 7R43).", "Our DFT code, r²SCAN DFPT Γ-point phonons with their ground state (7 atoms, 49 k-points): 5.8 min on 16 vCPUs (Intel Xeon).", "pydefect, finite-size charge corrections, 46 runs: 2 to 5 s each on 4 vCPUs, summing to 1.9 min.", "Its runs, timed or not, include those on the perfect crystal, and any on an element, but not those behind its hull of competing phases."]}}